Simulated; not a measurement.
{"formula": "Co4ZnSi3", "space_group": "R3", "property": "magnetic moments under pressure", "method": {"name": "r²SCAN, from cells of slightly less and more volume with the shape and atoms relaxed, at 0 K", "program": "dft", "known_error": "In our tests of r²SCAN on three strongly magnetic metals, the net moment's fall with pressure was within 12% of the measured one in two of them, but three times too small in YFe₂, and in 29 crystals whose d ln m/d ln V was 1 or more, another meta-GGA found no magnetic order in half, and typically differed by a factor of two in the rest."}, "notes": ["The remaining notes are on the crystal's structure and ground state.", "r²SCAN puts the magnetic metals Cr, Fe and Co too low in energy beside many of their compounds, so one that has been made can seem unstable, most of all where that element is among its competing phases.", "r²SCAN can give a metal moments that are too large, or that the real one lacks, and can choose the wrong order."], "values": {"log_moment_slope_with_log_volume": 1.18, "hydrostatic_bulk_modulus_GPa": 211}, "structure": {"cell": {"a": 6.229, "c": 7.838}, "sites": [["Co", "3a", 0, 0, 0], ["Co", "9b", 0.0129, 0.2571, 0.466], ["Zn", "3a", 0, 0, 0.6966], ["Si", "9b", 0.1005, 0.7102, 0.9038]], "relaxed_in": "r²SCAN", "starting_structure": "a calculated one, made by putting other elements into a structure from the Materials Project or the Crystallography Open Database and relaxing it with the learned potential PET-OMat"}, "ground_state": {"method": "r²SCAN", "program": "dft", "energy_above_hull_meV_per_atom": 31, "magnetic_order": "ferromagnetic"}, "notes_on_the_results": {"notes": ["With 2% less and more volume (steps of 0.02 in ln V), and the shape and atoms relaxed, in the same magnetic order, the pressure changes by +4.44 and −4.01 GPa, which is a bulk modulus of 211 GPa. Each 1% of volume changes a by 0.32% and c by 0.36%.", "The integral of the spin density's size, which is 0.38 μB per atom, changes by −2.31% when squeezed and by +2.40% when stretched, so d ln m/d ln V is 1.18. The net moment changes by −0.019 and +0.020 μB per formula unit."]}, "run_times": {"this_property": ["r²SCAN relaxation in a fixed cell, 5 runs (8 atoms, 1,024 k-points, spin-polarised): from 13 s (1 step) to 34 s (3 steps) on 16 vCPUs, summing to 1.9 min."]}}